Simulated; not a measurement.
{"property": "binding energies and charge levels of a defect pair", "host": "wurtzite ZnO", "formula": "ZnO", "space_group": "P6_3mc", "defect": "Cl on a site of O next to Si on a site of Zn", "symbol": "Cl_O–Si_Zn", "method": "The defects' values and the gaps are calculated by DFT, and not measured. The main ones are the hybrid HSE06's, with PBE0's and r²SCAN's beside them where those were obtained. The program is the DFT code, a plane-wave PAW code, at 420 eV, with one mean-value k-point in each supercell. In every functional the cell is held at r²SCAN's lattice, and the host's sites and the distances between them are r²SCAN's. At each charge r²SCAN relaxed many starts in the small cell (sites, bonds made or broken, spins and random moves), and the best of those in the main cell. HSE06 then relaxed the best few at the charges that might be stable, with further starts where a carrier might settle on one atom. PBE0, whose gap is wider, relaxed HSE06's lowest states again. Charged cells have Kumagai and Oba's correction (Phys. Rev. B 89, 195205), by our own code, with the static permittivity. Band edges are the perfect crystal's in the same functional, a hybrid's from a coarse mesh plus r²SCAN's change to a fine one, and they aren't shifted to the measured gap. As a check of the size, r²SCAN's lowest structures were relaxed again in the large cell. There is no spin–orbit coupling, dispersion term or vibrational energy. Each run's spin is collinear and fixed. Open shells with no net spin were tried only on dangling bonds in a covalent crystal, or where some moments had turned over by themselves. Holes on separate anions were mostly tried only with parallel spins, so their net spin is undecided.", "known_error": "Against 60 measured levels of pairs, most of them in Si and none a deep one in an oxide, this method's HSE06 missed by 0.09 eV on average and by at most 0.42, so close levels or spins may be in the wrong order, and 14 of the 60 came out metastable or at or beyond a band's edge. Against 18 measured binding energies HSE06 missed by 0.21 eV on average and by at most 0.74, nearly always binding too strongly. Other functionals' values weren't checked against measurements. Levels in wide-gap oxides and nitrides are probably less sure, since they move with the share of exact exchange. The large cell moved about 95% of r²SCAN's levels and bindings by 0.09 eV or less, though it tends to move a layered host's further. Searching 61 defects again, with three times the random moves, found a lower state in HSE06 for 5 of them, by 0.2 to 0.5 eV, and at 7 of 183 stable charges.", "definitions": "The two parts are nearest neighbours of their kinds of site, and an interstitial lies beside its partner or on an atom beside it. A binding energy is the separate parts' energy less the pair's, so it's positive where they attract. At a fixed charge the parts share it in the cheapest way that their counted states allow, which may leave a hole (h⁺) or an electron (e⁻) to the crystal. At a given Fermi level each has its own stable charge, and electrons come and go at that level. A neutral defect is the lowest of its neutral state and its charged ones with their carriers given to the crystal, at the band's edge or self-trapped. Each charge has the lowest sites, shape and spin that were found for it, so a level may join states on unlike sites. Levels are thermodynamic. Stable charges, structures and unlabelled values are HSE06's. A level at or just beyond an edge is of a localised state, and may lie inside the real gap, above all where HSE06's is too narrow. Another functional's values are for the same charges, from its own valence band, and may lie outside its own gap. They're left out where no such state was obtained in it, or its lowest isn't counted. A state isn't counted if a carrier has over 30% of its weight spread on the far half of the atoms, so shallow, hydrogen-like levels are missing, and such a donor or acceptor shows as charged across the gap. Nor is one in which the host breaks down at an extreme charge, by joining its anions with more holes than the parts bring or by further atoms leaving their sites, though most that have a milder charge's shape do count, as do most pairs with v_O at +2. Such states weren't searched in full. A state's energy is its cell's less the perfect cell's, with its electrons exchanged at the valence band's top and no reservoir for its atoms. Its nearest atoms are in Å from its middle. An atom's moment is the spin in its share of the cell, which can be a neighbour's dangling bond's. A small v is a vacancy.", "notes_with_values_in_HSE06_unless_they_name_another_method": [], "band_gap_eV": {"HSE06": 2.53, "PBE0": 3.21, "r2SCAN": 1.24}, "binding_energies": {"at_fixed_charge": [{"reaction": "Cl_O(+1) + Si_Zn(+2) → Cl_O–Si_Zn(+3)", "binding_eV": {"HSE06": -1.4, "PBE0": -1.38, "r2SCAN": -1.44, "r2SCAN_in_the_large_cell": -1.43}}], "by_fermi_level_in_HSE06": [{"fermi_level": "the valence band's top", "reaction": "Cl_O(+1) + Si_Zn(+2) → Cl_O–Si_Zn(+3)", "binding_eV": {"HSE06": -1.4}}, {"fermi_level": "mid-gap", "reaction": "Cl_O(+1) + Si_Zn(+2) → Cl_O–Si_Zn(+3)", "binding_eV": {"HSE06": -1.4}}, {"fermi_level": "the conduction band's bottom", "reaction": "Cl_O(+1) + Si_Zn(+2) → Cl_O–Si_Zn(+3)", "binding_eV": {"HSE06": -1.4}}], "between_neutral_defects_in_HSE06": {"binding_eV": {"HSE06": -1.4}, "with_their_carriers_in_the_crystal": ["Cl_O–Si_Zn(+3)", "Cl_O(+1)", "Si_Zn(+2)"]}, "further_apart_in_r2SCAN": {"charge": 3, "about": "Some pairings beyond nearest neighbours, on the nearest pair's kinds of site, each relaxed once at its spin, with no search. A negative energy means that it's bound more strongly.", "pairings": [{"sites_apart_Å": 3.23, "energy_above_the_nearest_pair_eV": {"r2SCAN": -0.45}}, {"sites_apart_Å": 3.79, "energy_above_the_nearest_pair_eV": {"r2SCAN": -0.71}}, {"sites_apart_Å": 3.79, "energy_above_the_nearest_pair_eV": {"r2SCAN": -0.69}}, {"sites_apart_Å": 3.79, "energy_above_the_nearest_pair_eV": {"r2SCAN": -0.65}}, {"sites_apart_Å": 4.57, "energy_above_the_nearest_pair_eV": {"r2SCAN": -0.84}}, {"sites_apart_Å": 4.57, "energy_above_the_nearest_pair_eV": {"r2SCAN": -0.83}}, {"sites_apart_Å": 4.57, "energy_above_the_nearest_pair_eV": {"r2SCAN": -0.82}}]}}, "stable_charges_in_HSE06": [3], "charge_transition_levels": [], "parts_alone": {"Cl_O": {"stable_charges_in_HSE06": [1], "charge_transition_levels": []}, "Si_Zn": {"stable_charges_in_HSE06": [2], "charge_transition_levels": []}}, "states": [{"method": "HSE06", "charge": 3, "stable_for_fermi_levels_eV": [0.0, 2.53], "net_spin_μB": 0, "structure": "One Cl lies on a 4-fold site of O, with 3 Zn at 2.34 to 2.35 Å, 1 Si at 2.80 Å and 3 O at 2.99 Å. One Si lies 0.95 Å from a 4-fold site of Zn, with 4 O at 1.65 to 1.70 Å and 2 Zn at 2.75 Å. Those two atoms are 2.80 Å apart. Of the host's other atoms, these have drawn apart: O–Zn from 1.98 to 2.98 Å.", "energy_eV": {"HSE06": 2161.178}, "of_which_Kumagai_Oba_correction_eV": 1.688, "nearest_atoms": ["Cl 0.00 0.00 1.40", "Si 0.00 0.00 -1.40", "O 0.00 -1.62 -1.12", "O -1.40 0.82 -1.11", "O 1.41 0.82 -1.11", "O 0.00 0.01 -3.10", "Zn 1.87 1.09 2.31", "Zn -1.87 1.09 2.31", "Zn 0.00 -2.17 2.30", "Zn -1.77 1.03 -3.24", "Zn 1.77 1.03 -3.24", "Zn 0.00 -2.03 -3.26"]}], "search": {"charges_tried": [1, 2, 3, 4, 5], "r2SCAN_relaxations_in_the_small_cell": 248, "r2SCAN_relaxations_in_the_main_cell": 10, "HSE06_relaxations": 1}, "host_crystal": {"lattice": "relaxed in r²SCAN", "primitive_cell_Å": ["3.2351 0.0000 0.0000", "-1.6176 2.8017 0.0000", "0.0000 0.0000 5.2112"], "atoms_Å": ["Zn 0.0000 1.8678 5.2096", "Zn 1.6176 0.9339 2.6040", "O 0.0000 1.8678 1.9767", "O 1.6176 0.9339 4.5823"], "static_permittivity_in_r2SCAN_xx_yy_zz": [8.8, 8.8, 9.7], "supercells": {"small": {"atoms": 72, "nearest_image_Å": 10}, "main": {"atoms": 140, "nearest_image_Å": 12.4, "matrix": [[2, 4, -1], [1, -3, -1], [-4, -3, -1]], "k_point": [0.23, -0.23, 0.25]}, "large": {"atoms": 280, "nearest_image_Å": 16}}}, "run_times": ["search of many r²SCAN relaxations, four at a time, in the small cell, 9 runs (72 atoms): 287 to 1,257 s each on 16 vCPUs (AMD EPYC).", "r²SCAN relaxation, in the main cell, 18 runs: 40 to 211 s each on 8 vCPUs (AMD EPYC, Intel Xeon).", "HSE06 band edges, in the primitive cell (4 atoms): 8 s on 32 vCPUs (AMD EPYC).", "r²SCAN band edges, in the primitive cell, 2 runs (4 atoms): 5 to 10 s each on 32 vCPUs (AMD EPYC).", "HSE06 relaxation, in the main cell, 2 runs: 5 to 6 s each on one H100.", "r²SCAN relaxation, in the large cell: 57 s on 32 vCPUs (AMD EPYC).", "r²SCAN relaxation, in the large cell: 6 s on one H100.", "PBE0 relaxation, in the main cell, 2 runs: 5 to 6 s each on one H100.", "PBE0 band edges, in the primitive cell (4 atoms): 7 s on 32 vCPUs (AMD EPYC)."]}